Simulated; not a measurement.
{"formula": "InGa3O6", "space_group": "P-1", "property": "surface energy and band edges", "of": {"face": "(0 0 1)", "termination": "2 O, with InGa at 0.71 Å beneath it as cut"}, "method": {"name": "r²SCAN on a slab", "program": "dft"}, "notes": ["The cut breaks 10.1 Ga–O (2.08 Å) and 10.1 In–O (2.22 Å) bonds per nm², for the two new faces together.", "The slab is bare and stoichiometric. A learned potential (PET-OMat) chose its cut and starting positions, from which r²SCAN relaxed it.", "The remaining notes are on the crystal's structure and ground state.", "The gap in r²SCAN is typically 20 to 30% too narrow, by our tests."], "caution": "Some of these results are doubtful; see the notes after them.", "structure": {"cell": {"a": 6.289, "b": 6.498, "c": 6.677, "alpha": 72, "beta": 61.95, "gamma": 75.79}, "sites": [["In", "2i", 0.0768, 0.3118, 0.195], ["Ga", "2i", 0.1081, 0.1729, 0.7089], ["Ga", "2i", 0.4052, 0.8117, 0.2941], ["Ga", "2i", 0.4222, 0.6883, 0.8169], ["O", "2i", 0.0628, 0.6664, 0.0614], ["O", "2i", 0.1295, 0.9665, 0.2635], ["O", "2i", 0.2392, 0.3233, 0.4042], ["O", "2i", 0.3013, 0.6778, 0.6035], ["O", "2i", 0.3683, 0.0101, 0.7688], ["O", "2i", 0.4555, 0.3527, 0.9321]], "relaxed_in": "r²SCAN", "starting_structure": "an ordered model of a disordered alloy, made by putting other elements into a structure from the Materials Project or the Crystallography Open Database and relaxing it with the learned potential PET-OMat", "slab": {"atoms": 40, "thickness_A": 11.5, "surface_cell": {"a": 6.29, "b": 6.5, "gamma": 75.8}}}, "values": {"surface_energy_J_per_m2": null, "ionisation_energy_eV": null, "electron_affinity_eV": null}, "ground_state": {"method": "r²SCAN", "program": "dft", "energy_above_hull_meV_per_atom": 12, "magnetic_order": "none"}, "notes_on_the_results": {"notes": ["More than 3.5 Å below the face, neighbouring atoms move 0.7 Å against each other as the slab relaxes, so it may no longer be a piece of this crystal. So its figures are unreliable, and none is given as a value."], "on_the_method": {"known_error": "None applies, since it gives no value."}}, "run_times": {"this_property": ["The learned potential PET-OMat, first guess at the structure, which DFT may not use (20 atoms): 13 s on 4 vCPUs (Intel Xeon).", "The learned potential PET-OMat, screening and relaxations of candidate slabs, 4 runs: from 2.5 min (at most 128 atoms, 1 face) to 7.5 min (at most 128 atoms, 13 faces) on 16 vCPUs, summing to 20 min.", "r²SCAN relaxation in a fixed cell (40 atoms, 9 k-points, cell with vacuum, 4 steps): 75 s on 4 vCPUs (Intel Xeon Platinum 8259CL).", "r²SCAN relaxation in a fixed cell, 4 runs (9 k-points, cell with vacuum): from 19 s (40 atoms, 9 steps) to 41 s (100 atoms, 5 steps) on 16 vCPUs (AMD EPYC), summing to 1.7 min.", "r²SCAN single point, 8 runs: from 7 s (20 atoms, 72 k-points) to 41 s (100 atoms, 12 k-points, cell with vacuum) on 16 vCPUs (AMD EPYC), summing to 2.0 min.", "r²SCAN single point, 2 runs: 14 s (20 atoms, 48 k-points) and 18 s (40 atoms, 4 k-points, cell with vacuum) on 4 vCPUs (AMD EPYC).", "r²SCAN single point with band energies, 2 runs (12 k-points, bands at 20 k-points, cell with vacuum): 36 s (60 atoms) and 79 s (100 atoms) on 16 vCPUs (AMD EPYC).", "r²SCAN single point with band energies, 2 runs (20 atoms, bands at 1 k-point): 12 s (36 k-points) and 14 s (48 k-points) on 4 vCPUs (AMD EPYC).", "HSE06 single point with band energies (20 atoms, 48 k-points, bands at 3 k-points): 76 s on 16 vCPUs (AMD EPYC).", "HSE06 single point, 2 runs (4 k-points, cell with vacuum): 3.4 min (40 atoms) and 14 min (60 atoms) on 16 vCPUs (AMD EPYC).", "Together these used 12 vCPU-hours.", "These runs were for 3 cuts of its faces together."]}}